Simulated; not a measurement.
{"formula": "La6MgGe2S14", "space_group": "P3", "property": "Bader charges", "method": {"name": "r²SCAN, with Bader's analysis of the density", "program": "our DFT code", "known_error": "In our tests on over 100 crystals, our DFT code's and VASP's mean charges of an element differed by 0.01 e in the median, and by about 0.3 e at most, in perchlorates, where our DFT code's match a calculation with all the electrons."}, "notes": ["Sites are numbered by element in the order of the structure's list, and are given only where an element's atoms differ by 0.05 e or more.", "A Bader charge is not an oxidation state: in a salt it's usually smaller, and in an alloy it also counts how the atoms share the space.", "Our own script averages the atoms' charges, and gives any maximum of the density on a bond between two like atoms of a non-metal or metalloid to those atoms.", "The remaining notes are on the crystal's structure and ground state.", "The gap in r²SCAN is typically 20 to 30% too narrow, by our tests."], "values": {"mean_charges_e": {"La": 1.96, "Mg": 1.69, "Ge": 1.44, "S": -1.17}, "charges_of_unlike_sites_e": {"S1": -1.04, "S2": -1.05, "S3": -1.34, "S4": -1.03, "S5": -1.34, "S6": -1.03}, "mean_basin_volumes_Å3": {"La": 20.8, "Mg": 5.7, "Ge": 12.1, "S": 28.1}}, "structure": {"cell": {"a": 10.406, "c": 5.838}, "sites": [["La", "3d", 0.1244, 0.357, 0], ["La", "3d", 0.3565, 0.2312, 0.4929], ["Mg", "1a", 0, 0, 0.7607], ["Ge", "1b", "1/3", "2/3", 0.4169], ["Ge", "1c", "2/3", "1/3", 0.9077], ["S", "1b", "1/3", "2/3", 0.7895], ["S", "1c", "2/3", "1/3", 0.2812], ["S", "3d", 0.0865, 0.2443, 0.5237], ["S", "3d", 0.1092, 0.5885, 0.2673], ["S", "3d", 0.244, 0.1601, -0.0004], ["S", "3d", 0.5216, 0.1087, 0.7606]], "relaxed_in": "r²SCAN", "starting_structure": "a calculated one from the Alexandria database"}, "ground_state": {"method": "r²SCAN", "program": "our DFT code", "energy_above_hull_meV_per_atom": 0, "magnetic_order": "none"}, "run_times": {"this_property": ["Our DFT code, r²SCAN single point with Bader charges (23 atoms, 112 k-points): 35 s on 16 vCPUs (Intel Xeon)."]}}